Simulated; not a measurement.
{"formula": "Ta2Co", "space_group": "I4/mcm", "property": "relaxed structure and formation energy", "method": {"name": "r²SCAN", "program": "our DFT code", "known_error": "On alloys and other crystals with few anions or none in our tests, it missed measured formation enthalpies by 0.05 eV per atom and volumes by 1.5% on average."}, "notes": ["A learned potential took the relaxation's first steps, and DFT finished it. No distortion of lower symmetry was looked for, except any that an order of spins or orbitals brings, so the crystal may be unstable against one.", "The values with spin–orbit coupling rest on a further run, with no atom moved. All the others leave it out. In our tests on six compounds, our DFT code and VASP differed by 0.01 eV per atom on average in the coupling's effect on the formation energy.", "The hull is built from a list of measured and predicted phases of these elements, in the same method. Most of those were relaxed by a learned potential and then loosely by DFT, which in a few left the potential's cell as it was.", "In our tests the cohesive energies of 22 transition metals missed by 0.4 eV per atom on average, and a compound carries its elements' errors in proportion.", "The states at the Fermi level are averaged over about 0.1 eV.", "The formation energy is relative to bcc Ta and ferromagnetic fcc Co (lower in r²SCAN than its usual form).", "r²SCAN puts the magnetic metals Cr, Fe and Co too low in energy beside many of their compounds, so one that has been made can seem unstable, most of all where that element is among its competing phases. In our tests, the formation energies of CoSb, Co₂P, Zr₂Co, HfCo₂, FeGe, FeSi and Cr₃Si lay about 0.1 to 0.2 eV per atom above measured ones, but those of Pt's alloys with Cr or Fe (CrPt₃, FePt, FePt₃ and Fe₃Pt) lay about as far below."], "structure": {"cell": {"a": 6.079, "c": 4.965}, "sites": [["Ta", "8h", 0.1614, 0.6614, 0], ["Co", "4a", 0, 0, 0.25]], "relaxed_in": "r²SCAN", "before_relaxation": {"source": "a measured one from the Crystallography Open Database", "space_group": "I4/mcm", "cell": {"a": 6.116, "c": 4.969}, "sites": [["Ta", "8h", 0.1602, 0.6602, 0], ["Co", "4a", 0, 0, 0.25]]}}, "values": {"formation_energy_eV_per_atom": -0.18, "energy_above_hull_meV_per_atom": 0, "cohesive_energy_eV_per_atom": 7.06, "band_gap_eV": 0.0, "states_at_fermi_level_per_eV_per_atom": 0.8, "unenhanced_sommerfeld_coefficient_mJ_per_K2_per_mol_of_atoms": 1.88, "density_g_per_cm3": 15.23, "volume_Å3_per_atom": 15.29, "magnetic_order": "none", "formation_energy_with_spin_orbit_eV_per_atom": -0.194, "band_gap_with_spin_orbit_eV": 0.0, "states_at_fermi_level_with_spin_orbit_per_eV_per_atom": 0.83, "dimensions_of_bonding": 3, "is_polar": false, "nearest_neighbours_Å": {"Co–Co": 2.48, "Ta–Co": 2.6}, "neighbours": {"Ta": "4 Co at 2.60 Å and 11 Ta at 2.77 to 3.22 Å", "Co": "2 Co at 2.48 Å and 8 Ta at 2.60 Å"}, "lowest_mixture_of_other_formulas": [{"formula": "TaCo", "space_group": "Pm-3m", "share_of_atoms": 0.667, "formation_energy_eV_per_atom": -0.207, "structure_is_from": "the Materials Project"}, {"formula": "Ta", "space_group": "P-42_1m", "share_of_atoms": 0.333, "formation_energy_eV_per_atom": -0.01, "lies_below_the_elements_reference": true, "structure_is_from": "the Materials Project"}], "energy_above_that_mixture_meV_per_atom": -39}, "measured": ["Measured at an unlisted temperature: a = 6.116 Å and c = 4.969 Å (Havinga et al., Journal of the Less-Common Metals 27, 169, 1972; COD 1524529). The relaxed volume is 1.3% smaller. In the measured cell, the relaxed fractional coordinates put every atom within 0.01 Å of its measured place.", "Measured: band gap 0 eV (C16, a metal, no gap).", "Measured: volume 15.49 Å³/atom (diffraction)."], "notes_on_the_results": {"notes": ["Learned potentials relaxed some other structures of this formula and put them higher, and DFT didn't calculate them. The nearest is in space group P6_3/mcm, and is estimated to lie about 460 meV per atom higher.", "The relaxed crystal is itself among the listed phases, one from the Materials Project, and the Materials Project or the COD lists a sample in its space group.", "No lower state came from starting with parallel or opposed spins."]}, "run_times": {"relaxation_and_ground_state": ["Our DFT code, r²SCAN single point, 11 runs: from 4 s (6 atoms, 7×7×7 k-mesh, light settings) to 50 s (12 atoms, 180 k-points, spin-polarised, light settings) on 4 vCPUs (AMD EPYC), summing to 4.0 min.", "Our DFT code, r²SCAN single point (12 atoms, 180 k-points, spin-polarised, light settings): 18 s on 16 vCPUs (AMD EPYC).", "Our DFT code, r²SCAN relaxation (6 atoms, 8×8×8 k-mesh, 5 steps): 30 s on 4 vCPUs (AMD EPYC).", "Our DFT code, r²SCAN single point with band energies (6 atoms, 8×8×8 k-mesh, bands at 216 k-points): 16 s on 4 vCPUs (AMD EPYC).", "Our DFT code, r²SCAN single point with density of states (6 atoms, 192 k-points, 1,536-point k-mesh for the density of states): 8 s on 4 vCPUs (AMD EPYC).", "Our DFT code, r²SCAN+SOC single point with density of states (6 atoms, 192 k-points, 1,536-point k-mesh for the density of states): 22 s on 16 vCPUs (AMD EPYC).", "Together these used 30 vCPU-minutes."]}}